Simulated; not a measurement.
{"formula": "Na2RuO3", "space_group": "C2/c", "property": "band gap", "method": {"name": "HSE06, without phonons or spin–orbit coupling", "program": "dft", "known_error": "In our one test on a magnet of a 4d or 5d metal HSE06's gap was about 2 eV wider than the measured one, and in 44 magnetic insulators of 3d metals it missed by 0.7 eV on average."}, "notes": ["Whether the gap is direct is judged in the zone of the magnetic cell, which is twice as large as the crystal's primitive cell and folds its bands.", "The remaining notes are on the crystal's structure and ground state.", "r²SCAN can choose the wrong magnetic order, or give one to a crystal that really has none."], "caution": "The crystal's structure or ground state is in some doubt; see the notes after the results.", "values": {"band_gap_eV": 2.14, "gap_type": "direct", "least_direct_gap_eV": 2.14}, "structure": {"cell": {"a": 5.424, "b": 9.311, "c": 10.711, "beta": 99.79}, "sites": [["Na", "4c", 0.25, 0.25, 0], ["Na", "4e", 0, 0.5854, 0.25], ["Na", "8f", 0.2386, 0.4201, 0.5012], ["Ru", "4e", 0, 0.2525, 0.25], ["Ru", "4e", 0, 0.9173, 0.25], ["O", "8f", 0.0979, 0.0852, 0.1473], ["O", "8f", 0.1438, 0.4004, 0.146], ["O", "8f", 0.1446, 0.2295, 0.6466]], "relaxed_in": "r²SCAN", "starting_structure": "a measured one from the Crystallography Open Database"}, "ground_state": {"method": "r²SCAN", "program": "dft", "energy_above_hull_meV_per_atom": 0, "band_gap_eV": 0.69, "magnetic_order": "antiferromagnetic"}, "notes_on_the_results": {"notes": ["The remaining notes are on the crystal's structure and ground state.", "In its magnetic order, a distortion strains the crystal by up to 0.8% and shifts atoms by up to 0.05 Å, which is averaged out in the structure that is given.", "The ground state leaves out spin–orbit coupling, which is strong on Ru, and can change or remove the moments, and with them the order and any gap."]}, "run_times": {"this_property": ["HSE06 single point with band energies (48 atoms, 16 k-points, bands at 5 k-points, spin-polarised): 2.2 min on 32 vCPUs (AMD EPYC)."]}}